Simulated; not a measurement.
{"formula": "FrAuPo", "space_group": "Pmma", "property": "electric field gradients and quadrupole couplings", "method": {"name": "r²SCAN+rVV10", "program": "dft", "known_error": "These runs use's own PAW data, which differ from the ground state's."}, "notes": ["The gradients are for atoms at rest. Vzz is the tensor's principal value of largest size. A coupling is the size of eQVzz/h, for the isotope's tabulated quadrupole moment Q (Stone, IAEA, INDC(NDS)-0833, 2021).", "Spin–orbit coupling is left out, which can move the gradients at and beside Au and Po. In our tests it moved some heavy elements' by next to nothing, and Bi's in Bi₂Se₃ by over half.", "We haven't compared a gradient at Fr and Po with measurement, so the known error doesn't cover it.", "The remaining notes are on the crystal's structure and ground state.", "Nearly all the compounds of Fr and Po from which the hull is built are copies of like elements' compounds, so a missing competing phase is likelier than usual.", "The ground state's two gaps alone don't show whether spin–orbit coupling has inverted the bands.", "Without spin–orbit coupling, the gap in r²SCAN+rVV10 of a compound of Pb, Bi or Po can be far wider than the real one, as it is in PbTe and Bi₂Te₃.", "With spin–orbit coupling a gap in r²SCAN+rVV10 is usually too narrow, unless the bands are inverted, so it needn't be nearer the real one than the gap without."], "caution": "Some of these results are doubtful; see the notes after them.", "structure": {"cell": {"a": 6.091, "b": 5.607, "c": 7.328}, "sites": [["Fr", "2e", 0.25, 0, 0.2695], ["Au", "2b", 0, 0.5, 0], ["Po", "2f", 0.25, 0.5, 0.6938]], "relaxed_in": "r²SCAN+rVV10", "starting_structure": "a guess, made by putting other elements into another crystal's structure, with its cell estimated from like compounds, by learned potentials and a fit to DFT's volumes"}, "values": {"sites": {"Fr": {"Vzz_1e21_V_per_m2": 15.1, "asymmetry": 0.89}, "Au": {"Vzz_1e21_V_per_m2": -39.9, "asymmetry": 0.4, "Vzz_axis": "towards a neighbouring Po", "isotope": "197Au", "quadrupole_coupling_size_MHz": 528, "highest_NQR_line_MHz": 271}, "Po": {"Vzz_1e21_V_per_m2": -79.3, "asymmetry": 0.68}}}, "ground_state": {"method": "r²SCAN+rVV10", "program": "dft", "energy_above_hull_meV_per_atom": 0, "magnetic_order": "none"}, "notes_on_the_results": {"notes": ["By Löwdin's projections in the DFT code, Au's d orbitals hold 9.80 electrons, and dxy + dx²−y² − (dxz + dyz)/2 − dz² is +0.14, with z along the axis of Vzz. These counts move charge from anions to cations, so they compare only between sites with like neighbours, and to about 0.03 electron. A positive imbalance makes Vzz more positive, but uneven p orbitals, which aren't counted, often outweigh it.", "The gradient at Au is less sure than the known error says. Those of linear gold(I) were 11 to 38% too small, and those of square-planar gold(III) up to 1.9 mm/s off, most of all where the measured one is near zero.", "Where the asymmetry is near 1, Vzz's sign and axis say little."]}, "run_times": {"this_property": ["r²SCAN+rVV10 single point with electric field gradients (6 atoms, 160 k-points): 16 s on 4 vCPUs (Intel Xeon).", "r²SCAN+rVV10 single point (6 atoms, 160 k-points): 31 s on 4 vCPUs (Intel Xeon).", "Together these used 3.1 vCPU-minutes."]}}